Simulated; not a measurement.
{"formula": "La2YSnO", "space_group": "P4/mmm", "property": "Bader charges", "method": {"name": "r²SCAN, with Bader's analysis of the density", "program": "our DFT code", "known_error": "In our tests on over 100 crystals, our DFT code's and VASP's mean charges of an element differed by 0.01 e in the median, and by about 0.3 e at most, in perchlorates, where our DFT code's match a calculation with all the electrons."}, "notes": ["A Bader charge is not an oxidation state: in a salt it's usually smaller, and in an alloy it also counts how the atoms share the space.", "Our own script averages the atoms' charges, and gives any maximum of the density on a bond between two like atoms of a non-metal or metalloid to those atoms.", "Electrons between the atoms, as in an electride, count as an atom's unless the density has a maximum there.", "The values leave out spin–orbit coupling."], "values": {"mean_charges_e": {"La": 1.11, "Y": 1.34, "Sn": -2.03, "O": -1.53}, "mean_basin_volumes_Å3": {"La": 24.8, "Y": 19.0, "Sn": 42.4, "O": 12.6}}, "structure": {"cell": {"a": 5.129, "c": 4.7}, "sites": [["La", "2e", 0, 0.5, 0.5], ["Y", "1a", 0, 0, 0], ["Sn", "1c", 0.5, 0.5, 0], ["O", "1b", 0, 0, 0.5]], "relaxed_in": "r²SCAN", "starting_structure": "a calculated one from the Alexandria database"}, "ground_state": {"method": "r²SCAN", "program": "our DFT code", "energy_above_hull_meV_per_atom": 107, "magnetic_order": "none"}, "run_times": {"this_property": ["Our DFT code, r²SCAN single point with Bader charges (5 atoms, 686 k-points): 8 s on 4 vCPUs (AMD EPYC)."]}}